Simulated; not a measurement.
{"formula": "(ClO2)BF4", "space_group": "Cc", "property": "lattice thermal conductivity", "of": {"temperature_K": 300}, "method": {"name": "the phonons' Boltzmann equation by relaxation times, with three-phonon and isotope scattering, and wave-like tunnelling between branches, on forces from r²SCAN+rVV10", "program": "The DFT code and phono3py 4.13, with our own scripts for the force constants", "known_error": "In our tests near 300 K, some in PBEsol, crystals that were too anharmonic for this method or had imaginary modes came out at 0.3 to 4 times the measured value."}, "notes": ["An element's sites are numbered in the order in which the structure lists them.", "Wavevectors q are in the reciprocal axes of the conventional cell.", "The remaining notes are on the crystal's structure and ground state.", "In a crystal of molecules, the gap in r²SCAN+rVV10 was typically 35 to 45% narrower than by G₀W₀ in our tests."], "caution": "Some of these results are doubtful; see the notes after them.", "values": {"conductivity_W_per_m_K": null}, "structure": {"cell": {"a": 5.226, "b": 8.246, "c": 9.389, "beta": 100}, "sites": [["B", "4a", 0, 0.0743, 0], ["Cl", "4a", 0.0024, 0.429, 0.2367], ["O", "4a", 0.4286, 0.2135, 0.8029], ["O", "4a", 0.4496, 0.0798, 0.2972], ["F", "4a", 0.1454, 0.2093, 0.048], ["F", "4a", 0.1423, 0.0684, 0.5482], ["F", "4a", 0.2632, 0.4264, 0.5471], ["F", "4a", 0.4526, 0.4299, 0.3457]], "relaxed_in": "r²SCAN+rVV10", "starting_structure": "a measured one from the Crystallography Open Database"}, "ground_state": {"method": "r²SCAN+rVV10", "program": "dft", "energy_above_hull_meV_per_atom": 0, "magnetic_order": "none"}, "notes_on_the_results": {"notes": ["The conductivity isn't settled, since the fitted force constants give imaginary phonons, among them one of 7i cm⁻¹ at q = (1/9, 0, −1/5) (in the Brillouin zone of Cc), moving the atoms mostly along b, with 51% of its kinetic energy on F (13% on F2 and 13% on F1), 22% on Cl and 20% on O (10% on O2), which may be the fit's error or a real instability.", "With the imaginary modes simply left out, phono3py gives 0.83 W/(m K) at 300 K, as a mean over directions, with principal values from 0.59 to 1.3. That is by relaxation times and tunnelling, and without four-phonon scattering. It may be far off, and counts as no value. In our test in DFT, five real crystals with modes of up to 110i cm⁻¹ came out at 0.3 to 1.9 times their measured conductivities.", "A separate calculation of its harmonic spectrum, by frozen waves, found no imaginary mode at its own wavevectors.", "The remaining notes are on the crystal's structure and ground state.", "Its volume ends 12% smaller than in the measured structure from which it began. The calculation leaves out thermal and zero-point expansion."]}, "run_times": {"this_property": ["Drawing of randomly displaced supercells: 2 s on 4 vCPUs (AMD EPYC).", "r²SCAN+rVV10 single point, 124 runs: from 5 s (48 atoms, 2×2×2 k-mesh) to 32 s (80 atoms, 6 k-points) on 16 vCPUs, summing to 18 min.", "r²SCAN+rVV10 single point, 22 runs (48 atoms, 6 k-points): 10 to 15 s each on 4 vCPUs (AMD EPYC), summing to 4.7 min.", "r²SCAN DFPT permittivity and Born charges with their ground state (16 atoms, 75 k-points, further k-points of its own for the field's response): 15 s on 16 vCPUs (AMD EPYC).", "phono3py, harmonic phonons, after a fit of force constants to given forces (16 atoms, 450 q-points): 6.1 min on 16 vCPUs (AMD EPYC).", "phono3py, phonon Boltzmann transport by relaxation times with three-phonon scattering, after a fit of force constants to given forces (16 atoms, 450 q-points): 8.7 min on 16 vCPUs (AMD EPYC).", "Together these used 9.0 vCPU-hours."]}}